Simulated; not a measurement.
{"formula": "MoPt6Zn", "space_group": "P4/mmm", "property": "magnetic ground state among collinear orders", "method": {"name": "r²SCAN", "program": "dft", "known_error": "On metals with no moment on V to Ni or in an f shell in our tests, it told rightly whether a magnet has a net moment or is an antiferromagnet in 4 of 7, gave moments to 7 of 18 that have no magnetic order, and made weak magnets' moments several times too large. Its competing phases and elements may have used any of our builds. Put on one zero, their energies agreed within 0.13 meV per atom in nine of ten, but about one magnetic run in fifty ended in another state."}, "notes": ["The moments are spins alone, and a site's is that within a sphere whose radius is about 0.4 of its atom's shortest bond.", "The values with spin–orbit coupling rest on a further run, with no atom moved and the spins started along c. All the others leave it out.", "r²SCAN can give a metal moments that are too large, or that the real one lacks, and can choose the wrong order."], "caution": "Some of these results are doubtful; see the notes after them.", "values": {"magnetic_order": "antiferromagnetic", "kind_of_order_is_decided_in_this_method": true, "net_moment_μB_per_formula_unit": 0.0, "site_moments_μB": {"Mo": [0.59, -0.59]}, "with_spin_orbit": {"sizes_of_spin_moments_μB": {"Mo": 0.52}}, "without_it_on_the_same_k_points": {"sizes_of_spin_moments_μB": {"Mo": 0.53}}, "list_of_orders": [{"order": "the ground state's order (spins opposed in none of the Mo–Mo pairs at 3.92 Å and all at 7.80 Å)", "energy_meV_per_magnetic_atom": -1.7}, {"order": "spins opposed in none of the Mo–Mo pairs at 3.92 Å and half at 7.80 Å", "energy_meV_per_magnetic_atom": -0.7}, {"order": "parallel spins", "energy_meV_per_magnetic_atom": 0}, {"order": "spins opposed in 1/4 of the Mo–Mo pairs at 3.92 Å and all at 7.80 Å", "energy_meV_per_magnetic_atom": 8.4}, {"order": "spins opposed in all of the Mo–Mo pairs at 3.92 Å and all at 7.80 Å (0.3 μB on Mo)", "energy_meV_per_magnetic_atom": 19.0}]}, "structure": {"cell": {"a": 3.925, "c": 7.797}, "sites": [["Mo", "1a", 0, 0, 0], ["Pt", "1c", 0.5, 0.5, 0], ["Pt", "1d", 0.5, 0.5, 0.5], ["Pt", "4i", 0, 0.5, 0.2463], ["Zn", "1b", 0, 0, 0.5]], "relaxed_in": "r²SCAN", "starting_structure": "a calculated one, made by putting other elements into a structure from the Materials Project or the Crystallography Open Database and relaxing it with the learned potential PET-OMat"}, "ground_state": {"method": "r²SCAN", "program": "dft", "energy_above_hull_meV_per_atom": 0}, "notes_on_the_results": {"notes": ["By their coarse meshes of k-points, the list's energies can be several meV off.", "Spins are parallel out to 5.55 Å, and opposed in all of the Mo–Mo pairs at 7.80 Å and in none at 7.85 Å. The spins form alternating (001) layers, 7.8 Å apart.", "This is the lowest state found from nine collinear starts. The list's distances and energies, per Mo, are from rougher runs with fewer k-points, on the structure relaxed from parallel spins. With the full k-points, and relaxed only where that promised a gain, this state lies 5.3 meV per Mo below parallel spins. Relaxing this order promised next to no gain, so its structure is the one to which the parallel start relaxed. The list leaves out further states, from +19.5 up."]}}